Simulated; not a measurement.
{"formula": "BiSeI", "space_group": "Pnma", "property": "relaxed structure and ground state", "method": {"name": "HSEsol", "program": "dft", "in_general": "The crystal is relaxed with density functional theory in a plane-wave PAW code, using HSEsol, a hybrid of PBEsol with a quarter of exact exchange at short range, with spin. DFT starts from a learned potential's guess (PET-MAD or PET-OMat) where that lies near the starting structure, and from the starting structure too where the guess goes far. A few collinear magnetic orders are tried wherever a moment survives, and the relaxation keeps the starting symmetry unless such an order lowers it. All this is at 0 K, for perfectly ordered crystals, without zero-point energy, spin–orbit coupling, a Hubbard U or long-range dispersion forces. Here r²SCAN relaxes each crystal first and searches its magnetic orders. HSEsol then relaxes it again on a coarser k-mesh, and its energy is corrected to the usual mesh by the change that r²SCAN shows between the two. In HSE06, where we tested it, that leaves an error of about 2 meV per atom in an insulator, and up to 20 in a metal. Where both functionals give a crystal no moments and a gap of over 0.15 eV, and r²SCAN shows that the coarser mesh displaces its structure, that is corrected in the same way.", "caveats": ["Spin–orbit coupling, which is left out, may narrow this gap. In our tests on 266 insulators with bismuth, pooled over methods from PBE and r²SCAN to hybrids and G₀W₀, it took 0.45 eV off the gap in the median, and up to 1.7.", "HSEsol keeps HSE06's screening length, which HSE06's authors chose partly by its agreement with 13 solids' measured band gaps, and this crystal may have been among them."]}, "values": {"volume_Å3_per_atom": 32.39, "density_g_per_cm3": 7.09, "formation_energy_eV_per_atom": -0.459, "band_gap_eV": 2.13, "least_direct_gap_eV": 2.16, "magnetic_order": "none"}, "structure": {"cell": {"a": 8.652, "b": 4.182, "c": 10.741}, "sites": [["Bi", "4c", 0.124, 0.25, 0.128], ["Se", "4c", 0.329, 0.25, 0.454], ["I", "4c", 0.0219, 0.25, 0.6791]], "relaxed_in": "HSEsol", "starting_structure": "a measured one from the Crystallography Open Database", "before_relaxation": {"space_group": "Pnma", "cell": {"a": 8.697, "b": 4.221, "c": 10.574}, "sites": [["Bi", "4c", 0.1285, 0.25, 0.1275], ["Se", "4c", 0.3306, 0.25, 0.4485], ["I", "4c", 0.0149, 0.25, 0.6718]]}}, "measured": ["Measured at an unlisted temperature: a = 8.697 Å, b = 4.221 Å and c = 10.574 Å (Braun and DiSalvo, Acta Crystallographica C, 2000; COD 2010577). The relaxed volume is 0.1% larger. In the measured cell, the relaxed fractional coordinates put every atom within 0.10 Å of its measured place."], "notes_on_the_results": {"notes": ["Relaxed BiSeI: space group Pnma, 12 atoms in the primitive cell, 32.39 Å³ per atom, 7.09 g/cm³", "Neighbours: Bi has 3 Se (1 at 2.70 and 2 at 2.83 Å) and 4 I (2 at 3.20 and 2 at 3.75 Å). Se has 3 Bi (1 at 2.70 and 2 at 2.83 Å). I has 4 Bi (2 at 3.20 and 2 at 3.75 Å, the nearest two 82° apart).", "The strongest bonds, judged by their lengths, form chains, and the shortest contact between those is Se–I at 3.59 Å.", "Formation energy: −0.459 eV per atom, from rhombohedral Bi (space group R-3m), trigonal Se (space group P3_121) and solid I₂ (space group Cmce).", "Magnetism: no moments.", "r²SCAN had relaxed the crystal to 35.09 Å³ per atom.", "Band gap (HSEsol): 2.13 eV, indirect, from a point near k = (0, 0, 0.39) to a point near k = (0.28, 0, 0.36). At their nearest, the two edges' k-points lie 0.20 Å⁻¹ apart. The least direct gap is 2.16 eV, at a point near k = (0.26, 0, 0.33). Spin–orbit coupling, which is left out, may narrow this gap. In our tests on 266 insulators with bismuth, pooled over methods from PBE and r²SCAN to hybrids and G₀W₀, it took 0.45 eV off the gap in the median, and up to 1.7. On this structure r²SCAN's gap is 1.88 eV, and its least direct gap is 1.90 eV. Here k is in the reciprocal axes of the conventional cell."]}, "run_times": {"this_calculation": ["r²SCAN single point, 3 runs (12 atoms): from 17 s (20 k-points) to 37 s (108 k-points) on 4 vCPUs (AMD EPYC), summing to 86 s.", "r²SCAN relaxation (12 atoms, 30 k-points, 8 steps): 33 s on 4 vCPUs (AMD EPYC).", "r²SCAN relaxation (12 atoms, 108 k-points, 2 steps): 7 s on 16 vCPUs (AMD EPYC).", "HSEsol relaxation (12 atoms, 20 k-points, 11 steps): 22 min on 16 vCPUs (Intel Xeon).", "r²SCAN single point with band energies (12 atoms, 36 k-points, bands at 68 k-points): 14 s on 16 vCPUs (AMD EPYC).", "r²SCAN single point with band energies, 3 runs (12 atoms, 36 k-points): from 11 s (bands at 10 k-points) to 43 s (bands at 34 k-points) on 4 vCPUs (AMD EPYC), summing to 87 s.", "HSEsol single point with band energies (12 atoms, 32 k-points, bands at 6 k-points): 2.1 min on 16 vCPUs (AMD EPYC).", "Together these used 6.7 vCPU-hours."]}}